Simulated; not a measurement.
{"formula": "Ca3SiO5", "space_group": "R3m", "property": "pair of antisites", "of": {"defect": "Ca and Si on each other's sites", "charge": 0}, "method": {"name": "r²SCAN supercell, relaxed in a fixed cell", "program": "dft", "known_error": "It wasn't checked against measurement; in seven tests a larger cell changed it by up to 0.34 eV, and may change it by more where the two atoms aren't neighbours or leave their sites."}, "notes": ["Only the neutral defect was calculated, though in a crystal with a gap a charged one may cost less.", "An element's sites are numbered in the order in which the structure lists them.", "The remaining notes are on the crystal's structure and ground state.", "The gap in r²SCAN is typically 20 to 30% too narrow, by our tests."], "values": {"energy_to_exchange_two_nearby_atoms_eV": null}, "structure": {"cell": {"a": 7.028, "c": 25.459}, "sites": [["Ca", "9b", 0.158, 0.842, 0], ["Ca", "9b", 0.1745, 0.8255, 0.5463], ["Ca", "9b", 0.1749, 0.8251, 0.7792], ["Si", "3a", 0, 0, 0.2274], ["Si", "3a", 0, 0, 0.4492], ["Si", "3a", 0, 0, 0.6609], ["O", "3a", 0, 0, 0.0656], ["O", "3a", 0, 0, 0.2909], ["O", "3a", 0, 0, 0.3862], ["O", "3a", 0, 0, 0.5955], ["O", "3a", 0, 0, 0.8141], ["O", "3a", 0, 0, 0.9413], ["O", "9b", 0.1256, 0.8744, 0.6833], ["O", "9b", 0.2061, 0.7939, 0.8747], ["O", "9b", 0.2084, 0.7916, 0.1393]], "relaxed_in": "r²SCAN", "starting_structure": "a calculated one from the Materials Project"}, "ground_state": {"method": "r²SCAN", "program": "dft", "energy_above_hull_meV_per_atom": 60, "magnetic_order": "none"}, "notes_on_the_results": {"notes": ["Its energy isn't settled. Of the 47 atoms over 5.1 Å away, it moves 10 by more than the 0.5 Å that is allowed. The largest such move is O's 2.29 Å, so the supercell may be too small for it, or the crystal unstable. The crystal itself has a lower form, into which the defect lets it relax. With both atoms back on their own sites, the supercell of 108 atoms relaxes to 32 meV per atom under the crystal, or 3.41 eV in all. There O has moved furthest, by 2.19 Å, and to within 0.1 Å the space group is P1. In a supercell of 108 atoms that repeats every 11.7 Å, the calculation gave 3.90 eV for the exchange of Ca3–Si2 (3.52 Å). The swap is set against the supercell relaxed without it, which lies 3.41 eV under the undistorted crystal. A lone swap's energy in this crystal may be very different, so nothing here counts as a value. A learned potential (PET-OMat) gave DFT its first guess.", "The remaining notes are on the crystal's structure and ground state.", "Another structure of this formula, one from the Materials Project in space group P-1, lies 44 meV per atom below the crystal."]}, "run_times": {"this_property": ["The learned potential PET-OMat, relaxations of a supercell with an antisite pair (108 atoms, 9 defect positions): 4.2 min on 16 vCPUs (Intel Xeon).", "r²SCAN relaxation in a fixed cell, 6 runs (108 atoms, 4 k-points): from 41 s (7 steps) to 1.9 min (24 steps) on 16 vCPUs (AMD EPYC), summing to 7.1 min.", "r²SCAN single point, 12 runs (108 atoms): from 37 s (4 k-points, spin-polarised) to 2.5 min (3×3×3 k-mesh) on 16 vCPUs (AMD EPYC), summing to 13 min.", "r²SCAN single point, 2 runs (27 atoms): 10 s (16 k-points) and 33 s (108 k-points) on 4 vCPUs (AMD EPYC).", "Together these used 6.5 vCPU-hours.", "Its runs, timed or not, include those on the perfect crystal."]}}